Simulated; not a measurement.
{"formula": "Ti5Te4", "space_group": "I4/m", "property": "phonon-limited electrical resistivity", "method": {"name": "An attempt at harmonic phonons and their coupling to each spin's electrons by linear response in PBEsol, without spin–orbit coupling", "program": "dft", "known_error": "It leaves out magnons and disorder of the spins, and in our tests it gave 0.24 to 0.79 times the measured resistivities of seven magnets that are ordered at 300 K, and Fe's current a polarisation of 21%, against 77% measured in a film (arXiv:2412.20531)."}, "notes": ["It's in PBEsol since the DFT code's linear response in r²SCAN doesn't take magnets."], "caution": "The crystal's structure or ground state is in some doubt; see the notes after the results.", "structure": {"cell": {"a": 10.302, "c": 3.93}, "sites": [["Ti", "2a", 0, 0, 0], ["Ti", "8h", 0.3185, 0.3926, 0], ["Te", "8h", 0.0683, 0.2724, 0]], "relaxed_in": "r²SCAN", "starting_structure": "a measured one from the Crystallography Open Database"}, "values": {"resistivity_300K_microohm_cm": null}, "ground_state": {"method": "r²SCAN", "program": "dft", "energy_above_hull_meV_per_atom": 0, "magnetic_order": "antiferromagnetic"}, "notes_on_the_results": {"notes": ["No value is given. PBEsol loses its moments, so the response would be of another state than the ground state's. Either state may be the real one.", "The remaining notes are on the crystal's structure and ground state.", "Its volume ends 7% larger than in the measured structure from which it began, which is beyond the usual error.", "Only some starts reach its moments, and DFT often gives such a metal moments that the real one lacks, so this one's may not be real.", "In its magnetic order, a distortion strains the crystal by up to 1.7% and shifts atoms by up to 0.07 Å, which is averaged out in the structure that is given."]}, "run_times": {"this_property": ["PBEsol single point (18 atoms, 3×3×3 k-mesh, spin-polarised): 41 s on 4 vCPUs (AMD EPYC).", "PBEsol single point, 2 runs (18 atoms, 280 k-points): 26 s and 55 s (spin-polarised) on 16 vCPUs (AMD EPYC).", "PBEsol relaxation, 2 runs (18 atoms): 23 s (120 k-points, 4 steps) and 34 s (96 k-points, 7 steps) on 16 vCPUs (AMD EPYC).", "Together these used 40 vCPU-minutes."]}}